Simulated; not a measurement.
{"formula": "Ca2LaIrO6", "space_group": "P2_1/c", "property": "orbital make-up of the electronic states", "method": {"name": "r²SCAN, with Löwdin's projections of the states", "program": "our DFT code", "known_error": "In our tests on 61 crystals, our DFT code and VASP agreed within 0.05 eV on a centre and 1 point on a share nine times in ten, but another choice of orbitals often changes a share by 10 to 60% of itself, and typically moves a centre by 0.1 eV, or by 0.3 for an early metal's d and 0.7 for a metal's p."}, "notes": ["Our DFT code projects the states on free atoms' orbitals, made orthogonal by Löwdin's method, and our own script averages over energy, so counts and shares are approximate.", "A shell's centre is the mean energy of the middle 80% of its filled states, over all its element's atoms, and its marks are the means around their 10% and 90% points. Its count includes its share of the bonds, so a formally empty shell has one too.", "What a shell has below the lowest energy that is counted, as in the 2s bands of N, O and F, is left out, so its count can be short.", "Energies are from the Fermi level, and states are counted down to −12 eV. A shell may have gaps between its marks, so its centre is a mean and needn't be a level. Weight in a distant band can pull a mark far out, and the centre too.", "Densities of states are of both spins, and are converged to about 5%, except beside narrow peaks and in dips. Those at the Fermi level are averaged over about 0.1 eV, so beside a steep edge they take in its tail.", "The rest of the states lies in shells that aren't named, such as most elements' outer s, or in no orbital, as between the atoms. Most metals' empty p shells aren't projected on, so their neighbours' counts and shares take in part of that weight.", "The empty d shell of Ca is projected on for the shares, and not for the counts.", "The d shells of Ca and La are wide enough to take in part of the neighbours' states, so their weight in the filled states and at the Fermi level can be too high.", "The f shell of La is empty in the free atom, so its count is mixed in from other states, and its weight in the filled states and at the Fermi level depends much on the projection.", "These states are calculated without spin–orbit coupling, which would split Ir 5d.", "The remaining notes are on the crystal's structure and ground state.", "Without a U, r²SCAN can turn an insulating oxide or halide with moments into a metal.", "The magnetic orders were compared without spin–orbit coupling, which is strong on Ir, and can change which is lowest.", "r²SCAN can give a metal moments that are too large, or that the real one lacks, and can choose the wrong order."], "caution": "The crystal's structure or ground state is in some doubt; see the notes after the results.", "values": {"filled_shells": {"La 5d": {"electrons_per_atom": 1.3, "centre_eV": -3.94, "lower_mark_eV": -6.4, "upper_mark_eV": -1.7}, "La 4f": {"electrons_per_atom": 0.3, "centre_eV": -2.8, "lower_mark_eV": -5.3, "upper_mark_eV": -1.0}, "Ir 5d": {"electrons_per_atom": 6.3, "centre_eV": -4.52, "lower_mark_eV": -6.6, "upper_mark_eV": -0.5}, "O 2p": {"electrons_per_atom": 5.0, "centre_eV": -3.45, "lower_mark_eV": -6.0, "upper_mark_eV": -1.7}}, "states_at_the_fermi_level_per_eV_per_atom": 0.063, "mean_states_per_eV_per_atom_in_ranges_from_the_fermi_level": {"−1.5 to 0 eV": 0.27, "−0.3 to 0 eV": 0.26, "0 to 0.3 eV": 0.09, "0 to 1.5 eV": 0.13}, "shares_at_the_fermi_level_percent": {"Ir 5d": 55, "O 2p": 36, "La 5d": 3, "Ca 3d": 2, "La 4f": 1, "the rest": 3}, "states_at_the_fermi_level_per_eV_per_atom_of_its_element": {"Ca 3d": 0.007, "La 5d": 0.018, "La 4f": 0.007, "Ir 5d": 0.34, "O 2p": 0.038}}, "structure": {"cell": {"a": 5.61, "b": 5.961, "c": 9.981, "beta": 124.8}, "sites": [["Ca", "4e", 0.244, 0.0519, 0.734], ["La", "2a", 0, 0, 0], ["Ir", "2d", 0.5, 0, 0.5], ["O", "4e", 0.1555, 0.0734, 0.2744], ["O", "4e", 0.2512, 0.6706, 0.0464], ["O", "4e", 0.4236, 0.2303, 0.0788]], "relaxed_in": "r²SCAN", "starting_structure": "a calculated one from the Open Quantum Materials Database"}, "ground_state": {"method": "r²SCAN", "program": "our DFT code", "energy_above_hull_meV_per_atom": 91, "magnetic_order": "ferromagnetic", "kind_of_order_is_decided_in_this_method": false}, "notes_on_the_results": {"notes": ["Within 1.5 eV of the Fermi level the density of states, per eV and atom and averaged over about 0.1 eV, is highest (0.60) at +0.45 eV. It stays above half of that from +0.28 to +0.58 eV. Within 1.5 eV of the Fermi level it is lowest (0.000) at the upper end of that range.", "The remaining notes are on the crystal's structure and ground state.", "The magnetic order is undecided, since the lowest states are too close to rank with confidence.", "The gap depends on the order: in r²SCAN and on the same k-points, another state, with opposed spins and no net moment, has a gap of 0.41 eV.", "Spin–orbit coupling takes the ground state's density of states at the Fermi level from 0.06 to 0.11 per eV per atom.", "By the formula's charges, its Ir has four 5d electrons, and in an octahedron spin–orbit coupling usually leaves such an ion with no moment (J = 0). So the real crystal may well have no moments on Ir, and no order of them. In our tests K₂OsBr₆ and Ba₂YIrO₆ kept their moments even with the coupling, though both are really non-magnetic (Warzanowski et al., doi:10.1103/PhysRevB.108.125120, 2023; and Hammerath et al., arXiv:1707.06027, 2017)."]}, "run_times": {"this_property": ["Our DFT code, r²SCAN single point with density of states, 2 runs (20 atoms, 210 k-points, 1,056-point k-mesh for the density of states, spin-polarised): 4.2 to 4.3 min each on 16 vCPUs (Intel Xeon).", "Of these, the runs added for the analysis of the shells (methods run: r²SCAN) used 69 vCPU-minutes.", "Of these, the runs added for the analysis of the Fermi level (methods run: r²SCAN) used 67 vCPU-minutes.", "A calculation may also rest on runs that weren't added for it."]}}